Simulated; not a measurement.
{"formula": "Y2MgP", "space_group": "R-3m", "property": "Bader charges", "method": {"name": "r²SCAN+rVV10, with Bader's analysis of the density", "program": "our DFT code", "known_error": "In our tests on over 100 crystals, our DFT code's and VASP's mean charges of an element differed by 0.01 e in the median, and by about 0.3 e at most, in perchlorates, where our DFT code's match a calculation with all the electrons."}, "notes": ["A Bader charge is not an oxidation state: in a salt it's usually smaller, and in an alloy it also counts how the atoms share the space.", "Our own script averages the atoms' charges, and gives any maximum of the density on a bond between two like atoms of a non-metal or metalloid to those atoms.", "Electrons between the atoms, as in an electride, count as an atom's unless the density has a maximum there."], "structure": {"cell": {"a": 3.857, "c": 25.298}, "sites": [["Y", "6c", 0, 0, 0.2301], ["Mg", "3a", 0, 0, 0], ["P", "3b", 0, 0, 0.5]], "relaxed_in": "r²SCAN+rVV10", "starting_structure": "a calculated one from the Alexandria database"}, "values": {"mean_charges_e": {"Y": 1.49, "Mg": -0.91, "P": -2.07}, "mean_basin_volumes_Å3": {"Y": 19.6, "Mg": 39.6, "P": 29.9}}, "ground_state": {"method": "r²SCAN+rVV10", "program": "our DFT code", "energy_above_hull_meV_per_atom": 126, "magnetic_order": "none"}, "run_times": {"this_property": ["Our DFT code, r²SCAN+rVV10 single point with Bader charges (4 atoms, 2,646 k-points): 6 s on 16 vCPUs (AMD EPYC)."]}}